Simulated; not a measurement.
{"formula": "InAlCrF6", "space_group": "C2", "property": "band gap", "method": {"name": "HSE06, without phonons or spin–orbit coupling", "program": "dft", "known_error": "In our tests on 44 magnetic insulators of 3d metals, HSE06 missed the measured gap, mostly an edge of absorption, by 0.7 eV on average, and was usually too wide."}, "notes": ["The least direct gap is taken within one spin.", "HSE06's band edges were sought on its k-mesh, at points where the ground state's bands lie at or near their edges, and where its own levels pointed to a narrower gap. So a place that symmetry doesn't fix is usually taken from those bands, and is only rough.", "Excitations within a partly filled d shell can absorb light far below this gap.", "HSE06 with spin–orbit coupling isn't set up here for magnets.", "Spin–orbit coupling, which is left out, may change this gap.", "Coordinates of k are in the reciprocal axes of the conventional cell.", "The remaining notes are on the crystal's structure and ground state.", "r²SCAN+U can choose the wrong magnetic order, or give one to a crystal that really has none."], "caution": "The crystal's structure or ground state is in some doubt; see the notes after the results.", "structure": {"cell": {"a": 5.537, "b": 8.86, "c": 5.88, "beta": 91.19}, "sites": [["In", "2a", 0, 0, 0], ["Al", "2b", 0, 0.3226, 0.5], ["Cr", "2b", 0, 0.6607, 0.5], ["F", "4c", 0.1165, 0.4801, 0.6758], ["F", "4c", 0.1304, 0.189, 0.6928], ["F", "4c", 0.2144, 0.816, 0.6516]], "relaxed_in": "r²SCAN+U (U = 1 eV on Cr)", "starting_structure": "a calculated one from the Alexandria database"}, "values": {"band_gap_eV": 3.84, "gap_type": "indirect", "valence_top_at": "near k = (0.08, 0, 0.22)", "conduction_bottom_at": "zone-boundary point k = (0.5, 0.5, 0)", "least_direct_gap_eV": 3.94, "least_direct_gap_at": "zone-boundary point k = (0.5, 0.5, 0)", "band_gap_with_spin_orbit_eV": null, "sizes_of_the_largest_moments_within_atomic_spheres_μB": {"Cr": 3.16}}, "ground_state": {"method": "r²SCAN+U", "program": "dft", "energy_above_hull_meV_per_atom": 105, "band_gap_eV": 2.2, "magnetic_order": "ferromagnetic", "kind_of_order_is_decided_in_this_method": false}, "notes_on_the_results": {"notes": ["Both edges belong to the majority spin.", "The remaining notes are on the crystal's structure and ground state.", "The magnetic order is undecided, since the lowest states are too close to rank with confidence.", "The gap depends on the order: in r²SCAN+U and on the same k-points, another state, with opposed spins and no net moment, has a gap that is 0.07 eV wider."]}, "run_times": {"this_property": ["HSE06 single point with band energies (9 atoms, 48 k-points, bands at 4 k-points, spin-polarised): 38 s on 16 vCPUs (AMD EPYC)."]}}